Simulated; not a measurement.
{"formula": "RuIrGa2", "space_group": "Fm-3m", "property": "optical response and colour of a metal", "method": {"name": "r²SCAN", "program": "dft", "known_error": "In our tests on 21 metals, its reflectance near 633 nm missed the measured one by 4 percentage points in the median, but by 19 to 28 in copper, TiN and AuAl₂, and in an earlier test by 38 in VN."}, "notes": ["The spectrum is that of independent particles, without local fields or spin–orbit coupling. The free electrons' damping isn't calculated, but taken as 0.1 eV. The transitions between bands are smeared by 0.1 eV, and their lifetimes, which would smooth peaks and dips, are left out.", "A reflectance is a flat surface's at normal incidence, and the colour is that of its mirror reflection in daylight. They and ε are means over polarisations. The film is free-standing and has that mean ε, and the sunlight is AM1.5G. The sphere is far smaller than the wavelength, and a value for a range is a mean over photon energy. The dip is the lowest clear local minimum from 390 to 750 nm, and its place is only rough.", "The lowest plasmon is taken as the first energy at which ε₁ rises through zero with an ε₂ under 2, or under 5 if that zero is sharp. The strongest peak of energy loss can lie far higher. Over 8 eV ε₁ often grazes zero, so the plasmon can be many eV wide, and another zero could have counted. Its energy hasn't been tested against measurement."], "structure": {"cell": {"a": 6.013}, "sites": [["Ru", "4a", 0, 0, 0], ["Ir", "4b", 0.5, 0.5, 0.5], ["Ga", "8c", 0.25, 0.25, 0.25]], "relaxed_in": "r²SCAN", "starting_structure": "a calculated one from the Open Quantum Materials Database"}, "values": {"unscreened_plasma_energy_of_free_electrons_eV": 6.66, "lowest_plasmon_eV": 19.79, "interband_onset_eV": null, "reflectance_percent": {"450 nm": 45, "550 nm": 40, "633 nm": 35, "650 nm": 33}, "permittivity_at_633_nm": {"ε1": 6.3, "ε2": 9.3}, "dip_in_reflectance": {"wavelength_nm": 710, "reflectance_percent": 29}, "interband_ε2": {"0.5 eV": 25, "0.75 eV": 9.5, "1 eV": 4.5, "1.25 eV": 3.3, "1.5 eV": 4.0, "2 eV": 9.3, "3 eV": 12, "5 eV": 6.4}, "colour_CIELAB": {"L*": 69, "a*": -2, "b*": -6, "C*": 6}, "sunlight_absorbed_by_an_opaque_piece_percent": 44, "daylight_through_a_10_nm_film_percent": 35, "absorption_of_a_small_sphere_in_water_um2_per_um3": {"400 to 700 nm": 14, "700 to 1350 nm": 12}, "mean_interband_ε2_from_800_to_2500_nm": 7.4}, "ground_state": {"method": "r²SCAN", "program": "dft", "energy_above_hull_meV_per_atom": 0, "magnetic_order": "none"}, "notes_on_the_results": {"notes": ["The mean ε₁ first rises through zero at 1.64 eV, but with an ε₂ of 5.9 that is too damped to count as a plasmon. The lowest zero that is sharp, or has little loss, is the plasmon at 19.79 eV.", "Up to 8 eV, the mean ε₂ of the transitions between bands has local peaks of 15 at 2.6 eV and 20 at 3.8 eV. It is already over 1 at 0.3 eV, the lowest energy that is looked at, so no onset is given. A clear window, in which it stays under 1 just above the plasmon, is looked for only where the plasmon lies under 5 eV.", "Between 0.5 and 5 eV, a small sphere of it in water absorbs with its most prominent peak at 4.94 eV, where its cross-section for each volume is 60 μm² per μm³ and ε is 0.30 + 6.6i. The sphere's plasmon needs ε₁ near −3.5 and a small ε₂."]}, "run_times": {"this_property": ["r²SCAN single point with independent-particle optics (4 atoms, 10×10×10 k-mesh, 28 empty bands): 1.7 min on 4 vCPUs (AMD EPYC)."]}}